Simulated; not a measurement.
{"property": "capture of carriers at a defect's level", "host": "4H-SiC", "formula": "SiC", "space_group": "P6_3mc", "defect": "Cl on a site of C next to vanadium (V, which isn't a vacancy) on a site of Si", "symbol": "Cl_C–V_Si", "level": "(0/-1)", "lies_on": "the hexagonal site of C and the hexagonal site of Si", "series": ["Capture at the levels of Cl_C–V_Si in 4H-SiC", "Capture at the (0/-1) level of Cl_C in 4H-SiC, alone and with a neighbouring defect", "Capture at the (0/-1) level of V_Si in 4H-SiC, alone and with a neighbouring defect"], "method": "Every value is calculated by DFT, and not measured, in our plane-wave PAW DFT code. Each is under its method's name: the screened hybrid HSE06; DD-r²SCAN, which is r²SCAN with a share of 1/ε∞ = 0.151 of unscreened exact exchange; the middle-range hybrid HISS; or plain r²SCAN, whose gap is too narrow. The cell has 160 sites, on r²SCAN's lattice, with a shifted 2×2×2 k-mesh and smooth cutoffs centred on 390 eV (HSE06, DD-r²SCAN, HISS and r²SCAN). Each charge's start came from a search of many sites, shapes and spins in r²SCAN and HSE06, on an earlier build. HSE06 relaxed those starts. To find two states that a downhill path joins, one charge's structure is then given the other charge and relaxed. Each method relaxed both states at those spins, and followed each along the line through the minima, with closed shells kept unpolarised. Lower electronic states were searched for at both minima's structures, and not at the other points. The points take a looser SCF tolerance than the default, which moved a test's energy by under 0.2 meV. Where the carrier leaves its orbital on the defect, the difference of the two curves is extended as a straight line. Levels have Kumagai and Oba's correction (Phys. Rev. B 89, 195205), and count from that method's own band edges. The ions beyond the cell are added, as a second vibration that a point charge displaces, to the relaxation energies, Huang–Rhys factors, light, barriers and cross-sections. Cross-sections follow Alkauskas, Yan and Van de Walle (Phys. Rev. B 90, 075202), on each method's anharmonic curves. All take HSE06's electron–phonon coupling with the bands within 26 meV of the edge, uncorrected for the cell's charge, and a point charge's Sommerfeld factor at HSE06's harmonic mean mass. That analysis is by our own code. There is no spin–orbit coupling, dispersion term, vibrational entropy or narrowing of the gap by vibrations.", "lab_check": {"result": "This kind missed most of the marks that were set before it was compared with measurements. Only its levels passed. The figures are HSE06's, mostly for Si, Ge and GaN, and no gate oxide or silicon nitride was checked.", "levels": "Passed in HSE06 and DD-r²SCAN, and missed in the other two. 55 of 57 were found, and missed by 0.13 eV on average (10% of the gap), and by up to 0.67. DD-r²SCAN's missed by 0.13, HISS's by 0.18 and r²SCAN's by 0.28. Differences within a host missed by 0.14 eV, which is 90% of their mean size, though those over 0.2 eV had the right sign in 93% of pairs. The only three in oxides (Ga₂O₃ and ZnO) were all about 0.4 eV too shallow (34 to 71% of their depth). HSE06's gaps of GaN and AlN are 8% too narrow, and the other hybrids' 5 to 16% too wide. Oxides' gaps may be further off.", "relaxation_energies": "Missed. 20 were too large by 0.17 eV on average (53% of the measured mean), as an offset and not a factor, and the other hybrids' were larger still. In GaN about 0.07 eV of that comes from how the measured ones are defined. Changes within a host were good to 28%, and those over 0.1 eV had the right sign in 96% of pairs. Ten phonon energies were 37% too low, largely as they leave out the ions beyond the cell.", "light": "Missed. All 16 energies were too low, by 0.45 eV on average (17%; DD-r²SCAN's missed by 12% and HISS's by 11%) and by up to 1.3 in ZnO, though changes over 0.2 eV within a host all had the right sign. Ten widths in GaN were within 11% on average, but their order was unreliable.", "cross_sections": "Missed badly. 30 of 44 got a value. The 16 that release under three times their relaxation energy were off by a median factor of 10, and by up to 10⁵. The other 14 were off by a median factor of about 6,000, and by up to 10¹⁰ or more, nearly all too low, as were all 7 at attractive centres.", "barriers": "Missed. The cross-sections' own had a value for only 11, which missed by 0.02 eV on average, or as much as their size. Of the 16 classical barriers on the curves, 8 were under 0.1 eV, and the rest were 0.12 to 2.3 eV. So a high barrier or a small cross-section here doesn't show that the real capture is slow."}, "known_error": "A random sample, of 69 levels of 25 defects, was repeated in HSE06 in a cell about twice as large, at one k-point. In gaps over 2 eV the levels moved by 0.3% of the gap on average, the relaxation energies by 1.5% of their mean and the barriers by 5% of theirs. In narrower gaps those were 1.3%, 7% and 27%, the last mostly in a few cases. Cross-sections typically moved under twofold, but at worst by over 10⁵ (in Ge). By the later, fuller set of those repeats, about one in nine distances between the minima, and one in seven Huang–Rhys factors, moved by 10% or more. Searching 26 crossings in all coordinates changed their barriers by about 20% of their mean, and lowered 5 by over 0.1 eV. In a small cell, VASP's HSE06 repeated 172 sums of the two relaxation energies to 0.3% of their mean in the wider gaps, and to 0.5% in the narrower. In one more it ended in another electronic state, and was 55% higher. A barrier that rests on an extended curve is rough. Searching 61 defects again, with three times the random moves, found a lower state at 7 of their 183 stable charges (4%).", "definitions": "Q is the mass-weighted distance along the straight line from the higher charge's minimum (x = 0) to the lower's (x = 1). A charge's relaxation energy is its energy at the other's structure above its own minimum. Its phonon energy is from the cell's curvature along Q about that minimum, and its Huang–Rhys factor counts the phonons in its relaxation. A barrier on the curves is the least classical energy at which the two states meet, with the carrier at its band's edge. Tunnelling or a crossing off the line can make a real activation energy far lower, and a repulsive centre's field adds to it. Marcus's is (released − λ)²/4λ, for the mean relaxation energy λ, where the two are within twofold. A capture is inverted if it releases more than the final charge's relaxation energy. Light's energies are vertical ones, between the level and that band's edge. They're given where they lie in the gap and both charges keep the carrier on the defect, and don't show that it glows. A width is at half height, for a Gaussian. It takes one vibration along the line for all those in the cell, and so is narrower than they would give wherever soft and stiff ones both take part. A cross-section is for direct capture by many phonons alone, into one final structure, and is the coefficient over √(3kT/m), with the density-of-states mass. It leaves out capture through excited or hydrogen-like states, other vibrations, Auger capture and light, so a real one can be far larger. The carrier is taken to be in its band, though many oxides trap holes by themselves. A host's atom between the sites, with an empty site beside it, has sometimes just swung aside by about 1 Å, with its bonds whole. A small v is a vacancy.", "notes_with_values_in_HSE06_unless_they_name_another_method": ["Some of these results are doubtful; see the notes after them."], "band_gap_eV": {"HSE06": 3.14, "DD-r²SCAN": 3.5, "HISS": 3.68, "r²SCAN": 2.61}, "level_above_valence_band_eV": {"HSE06": 2.79, "DD-r²SCAN": 2.96, "HISS": 3.19, "r²SCAN": 2.38}, "distance_between_the_minima_u½Å": {"HSE06": 1.01, "DD-r²SCAN": 1.01, "HISS": 1.02, "r²SCAN": 0.99}, "longest_move_of_an_atom_Å": {"HSE06": 0.14, "DD-r²SCAN": 0.13, "HISS": 0.13, "r²SCAN": 0.14}, "part_of_each_relaxation_energy_from_ions_beyond_the_cell_eV": 0.09, "states": [{"charge": 0, "net_spin_μB": 2, "structure_in_HSE06": "One Cl lies on a 4-fold site of C, with 3 Si at 2.21 to 2.47 Å and 1 V at 2.33 Å. One V lies 0.41 Å from a 4-fold site of Si, with 3 C at 1.99 Å and 1 Cl at 2.33 Å. Those two atoms are 2.33 Å apart.", "relaxation_energy_eV": {"HSE06": 0.48, "DD-r²SCAN": 0.54, "HISS": 0.59, "r²SCAN": 0.42}, "phonon_energy_meV": {"HSE06": 52, "DD-r²SCAN": 57, "HISS": 60, "r²SCAN": 50}, "Huang_Rhys_factor": {"HSE06": 8.2, "DD-r²SCAN": 8.6, "HISS": 9.1, "r²SCAN": 7.4}}, {"charge": -1, "net_spin_μB": 3, "structure_in_HSE06": "One Cl lies on a 4-fold site of C, with 3 Si at 2.19 to 2.60 Å and 1 V at 2.34 Å. One V lies 0.39 Å from a 4-fold site of Si, with 3 C at 1.99 to 2.00 Å and 1 Cl at 2.34 Å. Those two atoms are 2.34 Å apart. Of the host's other atoms, these have drawn together: Si–Si from 3.08 to 2.48 Å, Si–Si from 3.08 to 2.49 Å and Si–Si from 3.08 to 2.48 Å.", "relaxation_energy_eV": {"HSE06": 0.32, "DD-r²SCAN": 0.38, "HISS": 0.42, "r²SCAN": 0.29}, "phonon_energy_meV": {"HSE06": 53, "DD-r²SCAN": 57, "HISS": 60, "r²SCAN": 49}, "Huang_Rhys_factor": {"HSE06": 5.2, "DD-r²SCAN": 5.9, "HISS": 6.2, "r²SCAN": 4.9}}], "electron_capture": {"reaction": "Cl_C–V_Si(0) + e⁻ → Cl_C–V_Si(-1)", "centre": "neutral", "energy_released_eV": {"HSE06": 0.36, "DD-r²SCAN": 0.54, "HISS": 0.49, "r²SCAN": 0.23}, "barrier_rests_on_an_extended_curve_in": "DD-r²SCAN and HISS", "barrier_on_the_curves_eV": {"HSE06": 0.0, "DD-r²SCAN": 0.03, "HISS": 0.01, "r²SCAN": 0.01}, "Marcus's_barrier_eV": {"HSE06": 0.0, "DD-r²SCAN": 0.0, "HISS": 0.0, "r²SCAN": 0.01}, "emitted_light_eV": {"DD-r²SCAN": 0.16, "HISS": 0.07}, "absorbed_light_that_frees_the_carrier_eV": {"HSE06": 0.83, "DD-r²SCAN": 1.07, "HISS": 1.08, "r²SCAN": 0.65}, "direct_multiphonon_cross_section_at_300_K_cm²": {"HSE06": 3.9e-14, "DD-r²SCAN": 2.2e-14, "HISS": 3e-14, "r²SCAN": 3.2e-14}, "its_range_among_the_hybrids_in_decades": 0.2, "in_HSE06": {"coupling_eV_per_u½Å": 0.12, "coupling_taken_at": "Cl_C–V_Si(-1)", "Sommerfeld_factor_at_300_K": 1.0, "coefficient_at_300_K_cm³_per_s": 7.7e-07, "cross_section_cm²": {"150 K": 5.4e-14, "450 K": 3.2e-14}, "its_activation_energy_near_300_K_eV": -0.01}}, "hole_capture": {"reaction": "Cl_C–V_Si(-1) + h⁺ → Cl_C–V_Si(0)", "centre": "attractive", "energy_released_eV": {"HSE06": 2.79, "DD-r²SCAN": 2.96, "HISS": 3.19, "r²SCAN": 2.38}, "barrier_rests_on_an_extended_curve_in": "HSE06, DD-r²SCAN, HISS and r²SCAN", "barrier_on_the_curves_eV": {"HSE06": "over 2.5", "DD-r²SCAN": "over 2.5", "HISS": "over 2.5", "r²SCAN": "over 2.5"}, "Marcus's_barrier_eV": {"HSE06": "over 2.5", "DD-r²SCAN": "over 2.5", "HISS": "over 2.5", "r²SCAN": "over 2.5"}, "emitted_light_eV": {"HSE06": 2.31, "DD-r²SCAN": 2.43, "HISS": 2.6, "r²SCAN": 1.96}, "its_width_at_0_K_eV": {"HSE06": 0.45, "DD-r²SCAN": 0.48, "HISS": 0.51, "r²SCAN": 0.4}, "absorbed_light_that_frees_the_carrier_eV": {"HSE06": 3.11, "DD-r²SCAN": 3.34, "HISS": 3.61}, "doubts_on_the_cross_section": "In HSE06 the capture releases over three times its relaxation energy, where one vibration gives far too little, and other routes usually take over. The coupling along the line is very weak, as it is where symmetry forbids it, so other vibrations, or a band just past the edge, may carry the capture. An attractive centre often captures much faster through its hydrogen-like states.", "direct_multiphonon_cross_section_at_300_K_cm²": {"HSE06": "under 1e-24", "DD-r²SCAN": "under 1e-24", "HISS": "under 1e-24", "r²SCAN": "under 1e-24"}, "in_HSE06": {"coupling_eV_per_u½Å": 0.0037, "coupling_taken_at": "Cl_C–V_Si(0)", "Sommerfeld_factor_at_300_K": 13.0}}, "agreement_between_methods": {"the_level_lies": {"in the gap's upper half": "HSE06, DD-r²SCAN, HISS and r²SCAN"}, "the_lower_barrier_on_the_curves_is": {"the electron's": "HSE06, DD-r²SCAN, HISS and r²SCAN"}, "the_electron's_capture_is": {"inverted": "HSE06, DD-r²SCAN and HISS", "not inverted": "r²SCAN"}, "the_hole's_capture_is": {"inverted": "HSE06, DD-r²SCAN, HISS and r²SCAN"}, "range_of_λ_among_the_hybrids_as_percent_of_its_mean": 23}, "atoms_in_HSE06": {"orbital_that_takes_the_carrier": "By Löwdin's projections at x = 0.5 and one k-point, which can make like atoms differ, it has 30% on Si3 (mostly p), and 27% on the half of the atoms that is furthest from the defect.", "bonds_and_near_distances_that_change_most_Å_from_0_to_-1": ["Si3–Si5 2.639 → 2.478", "Si4–Si3 2.628 → 2.480", "Si3–Si6 2.638 → 2.494", "Si3–Cl1 2.471 → 2.603", "Si5–C5 1.897 → 1.944", "Si4–C4 1.886 → 1.927"], "columns": "atom | place at x = 0, in Å from the defect's middle | move to x = 1, in Å | moments at x = 0 and 1, in μB | Bader charges likewise", "nearest_atoms": ["Cl1 | 0.00 0.00 1.17 | 0.00 0.00 0.03 | 0.09 0.11 | -0.94 -0.93", "V1 | 0.00 0.00 -1.17 | 0.00 0.00 0.02 | 2.17 2.19 | 1.27 1.27", "C1 | 1.71 -0.98 -1.44 | 0.00 0.00 -0.01 | 0.02 0.02 | -2.73 -2.73", "C2 | 0.00 1.97 -1.44 | 0.00 0.00 0.00 | 0.02 0.02 | -2.74 -2.74", "C3 | -1.71 -0.98 -1.44 | 0.00 0.00 0.00 | 0.02 0.02 | -2.74 -2.74", "Si1 | 0.00 2.09 1.87 | -0.01 0.00 0.00 | 0.01 0.02 | 2.85 2.85", "Si2 | -1.81 -1.04 1.87 | 0.00 0.01 0.00 | 0.01 0.02 | 2.85 2.85", "Si3 | 2.03 -1.17 1.97 | 0.11 -0.06 0.05 | -0.24 0.01 | 2.45 1.99", "Si4 | 3.10 -3.56 1.78 | 0.00 0.05 0.02 | -0.06 0.00 | 2.84 2.82", "Si5 | 3.11 -1.79 4.30 | 0.00 0.00 -0.07 | -0.07 0.00 | 2.83 2.80", "Si6 | 4.65 -0.90 1.78 | -0.04 -0.02 0.02 | -0.06 0.00 | 2.84 2.82", "C4 | 3.08 -5.33 1.14 | 0.00 0.02 0.01 | -0.01 0.00 | -2.86 -2.85", "C5 | 3.09 -1.78 6.19 | 0.00 0.00 -0.02 | -0.01 0.00 | -2.86 -2.85"]}, "curves_in_HSE06": {"columns": "x | Q in u½Å | the cell's energy in eV above its own minimum, of Cl_C–V_Si(0) | of Cl_C–V_Si(-1). Brackets mark a point that the curve leaves out, as one charge's electrons are changing their state there or before it, and a dash one that wasn't obtained.", "points": ["-3.22 | -3.24 | 2.621 | –", "-2.73 | -2.76 | 1.745 | (2.306)", "-1.53 | -1.54 | 0.494 | (1.005)", "-0.63 | -0.63 | 0.111 | 0.494", "0.00 | 0.00 | 0.000 | 0.236", "0.25 | 0.25 | 0.022 | 0.146", "0.50 | 0.50 | 0.091 | 0.071", "0.75 | 0.76 | 0.212 | 0.019", "1.00 | 1.01 | 0.390 | 0.000", "1.69 | 1.70 | (0.647) | 0.193", "2.18 | 2.20 | – | 0.635", "2.68 | 2.70 | – | 1.426", "3.18 | 3.21 | – | 2.625"]}, "host_crystal": {"primitive_cell_Å": ["3.0779 0.0000 0.0000", "-1.5390 2.6655 0.0000", "0.0000 0.0000 10.0772"], "supercell_matrix": [[0, 4, 0], [2, -1, -1], [-5, -2, 0]], "nearest_image_Å": 12.3, "means_over_directions_in_r²SCAN": {"optical_permittivity": 6.64, "static_permittivity": 10.0, "mean_longitudinal_optical_phonon_meV": 121}, "masses_of_one_band_and_valley_in_HSE06": {"electron": {"density_of_states": 0.35, "harmonic_mean": 0.34}, "hole": {"density_of_states": 1.6, "harmonic_mean": 0.68}}}, "notes_on_the_results": {"notes_with_values_in_HSE06_unless_they_name_another_method": ["This Cl_C–V_Si(0) lies 0.02 eV above the lowest that was found at that charge, which lies on the quasi-cubic site of C and the quasi-cubic site of Si. The level between the two charges' lowest states, which needs a change of site, is at 2.81 eV from the valence band's edge.", "In the search for starts Cl_C–V_Si(0) had another spin within 0.1 eV, so its spin is undecided.", "When the lowest Cl_C–V_Si(0) was given an electron, it relaxed to a state 0.23 eV above the lowest Cl_C–V_Si(-1), which lies on the hexagonal site of C and the hexagonal site of Si.", "In HSE06, DD-r²SCAN, HISS and r²SCAN part of the carrier's orbital lies far from the defect's middle, so its values may depend on the cell's size."]}, "run_times": ["HSE06 relaxation and search for lower electronic states in our DFT code, 4 runs (160 atoms): 25 to 48 s each on one H100.", "HSE06 in our DFT code: both charges' relaxations, the points of both curves, and the searches for lower electronic states (160 atoms): 264 s on one H100.", "HSE06 relaxation of the perfect supercell, and band edges in the primitive cell, in our DFT code (160 atoms): 12 s on one H200.", "HSE06 electron–phonon couplings with the band edges in our DFT code (160 atoms): 141 s on one H100.", "DD-r²SCAN in our DFT code: both charges' relaxations, the points of both curves, and the searches for lower electronic states (160 atoms): 336 s on one H100.", "DD-r²SCAN relaxation of the perfect supercell, and band edges in the primitive cell, in our DFT code (160 atoms): 15 s on one H100.", "HISS in our DFT code: both charges' relaxations, the points of both curves, and the searches for lower electronic states (160 atoms): 339 s on one H100.", "HISS relaxation of the perfect supercell, and band edges in the primitive cell, in our DFT code (160 atoms): 33 s on one H200.", "r²SCAN in our DFT code: both charges' relaxations, the points of both curves, and the searches for lower electronic states (160 atoms): 1,524 s on 32 vCPUs (AMD EPYC 9755).", "r²SCAN relaxation of the perfect supercell, and band edges in the primitive cell, in our DFT code (160 atoms): 17 s on 32 vCPUs (AMD EPYC)."]}